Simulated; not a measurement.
{"formula": "Ni5Pt3", "space_group": "Cmmm", "property": "electric field gradients and quadrupole couplings", "method": {"name": "r²SCAN", "program": "our DFT code", "known_error": "These runs use our DFT code's usual PAW data, as the ground state did."}, "notes": ["The gradients are for atoms at rest. Vzz is the tensor's principal value of largest size. A coupling is the size of eQVzz/h, for the isotope's tabulated quadrupole moment Q (Stone, IAEA, INDC(NDS)-0833, 2021). A site's number counts its element's sites in the structure's order.", "Spin–orbit coupling is left out, which can move the gradients at and beside Pt. In our tests it moved some heavy elements' by next to nothing, and Bi's in Bi₂Se₃ by over half.", "The gradients are those of the magnetic state, whose order, uneven filling of the orbitals or slight distortion can give a site a gradient or an asymmetry that the structure's symmetry forbids. Where it makes a site's atoms differ, the largest is given. An NQR line leaves out the hyperfine field of that order, which would split it.", "The remaining notes are on the crystal's structure and ground state.", "r²SCAN can give a metal moments that are too large, or that the real one lacks, and can choose the wrong order."], "caution": "Some of these results are doubtful; see the notes after them.", "values": {"sites": {"Ni1": {"Vzz_1e21_V_per_m2": -1.01, "asymmetry": 0.32, "isotope": "61Ni", "quadrupole_coupling_size_MHz": 3.97, "highest_NQR_line_MHz": 2.02}, "Ni2": {"Vzz_1e21_V_per_m2": 2.13, "asymmetry": 0.06, "isotope": "61Ni", "quadrupole_coupling_size_MHz": 8.36, "highest_NQR_line_MHz": 4.18}, "Ni3": {"Vzz_1e21_V_per_m2": 1.97, "asymmetry": 0.24, "isotope": "61Ni", "quadrupole_coupling_size_MHz": 7.73, "highest_NQR_line_MHz": 3.9}, "Pt1": {"Vzz_1e21_V_per_m2": 4.33, "asymmetry": 1.0}, "Pt2": {"Vzz_1e21_V_per_m2": 4.45, "asymmetry": 0.04, "Vzz_axis": "along a"}}}, "structure": {"cell": {"a": 7.197, "b": 7.467, "c": 3.736}, "sites": [["Ni", "2a", 0, 0, 0], ["Ni", "4e", 0.25, 0.25, 0], ["Ni", "4h", 0.2504, 0, 0.5], ["Pt", "2b", 0.5, 0, 0], ["Pt", "4j", 0, 0.2387, 0.5]], "relaxed_in": "r²SCAN", "starting_structure": "a calculated one from the Alexandria database"}, "ground_state": {"method": "r²SCAN", "program": "our DFT code", "energy_above_hull_meV_per_atom": 13, "magnetic_order": "ferromagnetic"}, "notes_on_the_results": {"notes": ["By Löwdin's projections in our DFT code, Pt1's d orbitals hold 9.03 electrons, and dxy + dx²−y² − (dxz + dyz)/2 − dz² is −0.05, with z along the axis of Vzz; Pt2's d orbitals hold 9.06 electrons, and dxy + dx²−y² − (dxz + dyz)/2 − dz² is −0.04, with z along the axis of Vzz. These counts move charge from anions to cations, so they compare only between sites with like neighbours, and to about 0.03 electron. A positive imbalance makes Vzz more positive, but uneven p orbitals, which aren't counted, often outweigh it.", "The gradient at Pt1 and Pt2 is what is left of large parts that cancel.", "The gradient at Ni1, Ni2 and Ni3 is less sure than the known error says. In our repeats of gradients over 0.3 × 10²¹ V/m² that passed our other checks, our DFT code's and VASP's sizes differed by over a quarter at 17 of 48 sites of Ni, against 4% of the sites of most other elements.", "At Ni1, Ni2 and Ni3, a coarser mesh of k-points may change the gradient by up to a quarter, or by 0.04 × 10²¹ V/m² where it is small.", "We haven't compared a gradient at Pt1 and Pt2 with measurement, so the known error doesn't cover it.", "Where the asymmetry is near 1, Vzz's sign and axis say little."]}, "run_times": {"this_property": ["Our DFT code, r²SCAN single point with electric field gradients (8 atoms, 3,840 k-points, spin-polarised): 99 s on 16 vCPUs (Intel Xeon).", "Our DFT code, r²SCAN single point with electric field gradients on a coarser k-mesh as a check (8 atoms, 1,728 k-points, spin-polarised): 1.7 min on 16 vCPUs (Intel Xeon).", "Our DFT code, r²SCAN single point (8 atoms, 900 k-points, spin-polarised): 39 s on 16 vCPUs (AMD EPYC).", "Together these used 65 vCPU-minutes."]}}